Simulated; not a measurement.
{"formula": "Bi2TeO6", "space_group": "P2_1/c", "property": "point defect", "of": {"defect": "Cl on O's site", "site": ["O", "4e", 0.2648, 0.7799, 0.0977]}, "method": {"name": "HSE06 supercell at one k-point, with the atoms held where r²SCAN left them after a search in PBEsol, and corrected for its size", "program": "VASP 6.6.1, with our DFT code for the band gap and the permittivities, and pydefect 0.10.1 for the correction"}, "notes": ["Only the nearest neighbours are listed, so longer bonds may be left out.", "In such a compound of Bi, HSE06's gap may be too wide as well as too narrow, and the levels' depths err with it.", "The remaining notes are on the crystal's structure and ground state.", "With spin–orbit coupling a gap in r²SCAN is usually too narrow, so it needn't be nearer the real one than the gap without."], "caution": "The crystal's structure or ground state is in some doubt; see the notes after the results.", "structure": {"cell": {"a": 5.453, "b": 6.813, "c": 9.426, "beta": 123.48}, "sites": [["Bi", "4e", 0.2901, 0.1055, 0.7693], ["Te", "2a", 0, 0, 0], ["O", "4e", 0.1354, 0.0913, 0.2248], ["O", "4e", 0.2648, 0.7799, 0.0977], ["O", "4e", 0.3117, 0.1455, 0.0067]], "relaxed_in": "r²SCAN", "starting_structure": "a calculated one from the Open Quantum Materials Database"}, "values": {"host_band_gap_eV": 4.92, "stable_charges": [1, -1], "transition_levels": [{"charges": "+1/-1", "above_valence_band_eV": 3.0, "below_conduction_band_eV": 1.92}]}, "ground_state": {"method": "r²SCAN", "program": "our DFT code", "energy_above_hull_meV_per_atom": 27, "magnetic_order": "none"}, "notes_on_the_results": {"notes": ["Charges from +1 to −1 were calculated, in a supercell of 72 atoms whose images lie 10.9 Å apart. There, at one mean-value k-point, away from Γ, VASP relaxed 14 defect structures with PBEsol, and then, with r²SCAN, the best at each charge that the defect held. A relaxation stops, often at its first step in the second functional, once it is predicted to gain under 4 meV more in the first or 8 meV in the second, and that gain is counted. One that runs out of steps may have up to 50 meV left. The size correction (after Kumagai and Oba) uses a static permittivity of 11.3 to 17.4 by axis. Of three sites it is on the one that is lowest at a charge of +1, by 0.09 and 0.48 eV in PBEsol. Its other charges were started only there, and on another site its levels may differ.", "VASP then ran HSE06 on three of the defect's structures and on the perfect cell, with the atoms held. Those are the states that were stable in r²SCAN or might become so, and the hybrid hasn't tested any other charge. The valence-band top is the perfect cell's highest level, moved by r²SCAN's step from its k-point to the true top, and the gap of 4.9 eV is HSE06's by our DFT code. These values leave out spin–orbit coupling, which narrows the ground state's gap by 0.40 eV.", "As the Fermi level rises through the gap, the defect's charge goes from +1 to −1. (+1/−1) lies 3.00 eV above the valence-band top and 1.92 eV below the conduction-band bottom. It takes more than one electron at once (negative U), and there the charge 0 lies 0.23 eV higher.", "Counting from the valence-band top, the study from r²SCAN's energies, in the same gap, has (+1/−1) at 2.98 eV.", "At a charge of +1, it has 1 Te at 2.58 Å, 3 Bi at 2.78 to 3.09 Å and 5 O at 2.96 to 3.06 Å, where O had 1 Te at 1.93 Å, 2 Bi at 2.17 to 3.05 Å and 5 O at 2.69 to 3.02 Å, and lies 0.6 Å off the site. At a charge of −1, it has 3 Bi at 2.82 to 3.06 Å, 5 O at 2.87 to 3.34 Å and 1 Te at 3.16 Å, where O had 1 Te at 1.93 Å, 1 Bi at 2.17 Å and 3 O at 2.73 to 3.02 Å, and lies 1.5 Å off the site.", "The remaining notes are on the crystal's structure and ground state.", "The crystal's relaxation moved far from the starting structure.", "The crystal lies 27 meV per atom above another structure of this formula, one from our own calculations in space group P2_1/c too but with its atoms arranged differently.", "Another structure of this formula, one from the Materials Project in space group Cmce, lies 19 meV per atom below the crystal.", "Without spin–orbit coupling, a wide gap in r²SCAN of an oxide of Bi is typically within about 10% of the measured edge of absorption."], "on_the_method": {"known_error": "Twenty donors' levels were 0.13 eV from measured ones on average, but the eight deeper than 0.1 eV were 0.3 off and the worst 1.2."}}, "run_times": {"this_property": ["Our DFT code, r²SCAN single point (18 atoms, 36 k-points): 10 s on 4 vCPUs (AMD EPYC).", "Our DFT code, HSE06 single point with band energies (18 atoms, 24 k-points, bands at 3 k-points): 87 s on 16 vCPUs (AMD EPYC).", "Our DFT code, r²SCAN single point with band energies (18 atoms, 72 k-points, bands at 4 k-points): 21 s on 4 vCPUs (AMD EPYC).", "Our DFT code, r²SCAN DFPT Γ-point phonons, permittivity and Born charges with their ground state (18 atoms, 36 k-points, further k-points of its own for the field's response): 46 s on 16 vCPUs (AMD EPYC).", "pydefect, finite-size charge corrections, 15 runs: 2 to 3 s each on 4 vCPUs (AMD EPYC), summing to 34 s.", "Its runs, timed or not, include those on the perfect crystal, and the semilocal search for the defect's structures."]}}